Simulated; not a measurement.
{"formula": "NaNO2", "space_group": "Imm2", "property": "the electronic and static permittivities, Born charges and optical vibrations at Γ", "method": {"name": "the dielectric response, starting from the crystal as relaxed in BLYP", "program": "our DFT code", "run_in": "BLYP", "as_run": ["Our DFT code calculated the response to a field and the vibrations at Γ by perturbation theory in BLYP, for the relaxed crystal."], "by_quantity": ["birefringence: BLYP, of the electrons alone, at long wavelengths; in size", "refractive index: BLYP, of the electrons alone, at long wavelengths"], "in_general": "Perturbation theory gives the electronic permittivity and, except in most magnets, the Born charges. Where it can't take the ground state's functional, another stands in. Harmonic vibrations give the ions' part. Against measurements, r²SCAN's electronic permittivity was typically 5% off (HSE06's 2%), at worst 31% high or 66% low, and the top frequency 3%. Across 120 crystals, r²SCAN's static permittivity was typically 4% off below 20, and 21% above. Our DFT code gives the electrons' response and force constants. A repeat uses VASP. Our own scripts take slopes where runs give only forces or Berry phases, impose symmetry and sum rules, find the modes, and apply Gonze and Lee's formulas."}, "notes": ["Our DFT code calculated the response to a field and the vibrations at Γ by perturbation theory in BLYP, for the relaxed crystal."], "values": {"electronic_permittivity": 2.17, "static_permittivity": 5.7, "refractive_index": 1.474, "birefringence": 0.292, "lowest_optical_vibration_at_Γ_in_cm⁻¹": 116, "highest_vibration_at_Γ_without_the_longitudinal_shift_in_cm⁻¹": 1282, "highest_vibration_at_Γ_with_the_longitudinal_shift_in_cm⁻¹": 1284}, "structure": {"cell": {"a": 3.698, "b": 5.491, "c": 5.654}, "sites": [["Na", "2a", 0, 0, 0], ["N", "2a", 0, 0, 0.4611], ["O", "4d", 0, 0.1948, 0.5829]], "relaxed_in": "BLYP", "starting_structure": "a measured one from the Crystallography Open Database"}, "notes_on_the_results": {"notes": ["Electronic permittivity ε∞, with the ions held: 1.79 along a, 2.66 along b and 2.07 along c, with a mean of 2.17. Well below the gap and above the vibrations, the mean gives a refractive index of 1.474, and the birefringence is 0.292.", "Born charges in e, as means over directions: Na +1.12, N +0.85 (principal values −0.13, +0.13 and +2.56), O −0.99 (principal values −2.02, −0.48 and −0.46). For a shift and a field along c they are +1.09, +0.13 and −0.61.", "Static permittivity, with the ions free and the cell held: 5.45 along a, 7.57 along b and 4.11 along c, with a mean of 5.71. Of the 3.54 that the ions add to the mean, 1.17 comes from the vibration at 126 cm⁻¹ (kinetic energy 65% Na, 20% N and 15% O), 0.93 from that at 150 cm⁻¹ (43% Na, 41% O and 16% N) and 0.67 from that at 184 cm⁻¹ (67% Na and 24% O). The polar vibrations' mean frequency, weighted by what each adds and taken over inverse squares, is 151 cm⁻¹.", "Optical vibrations at Γ, without the longitudinal shift, in cm⁻¹: 116, 126*, 150*, 160*, 184*, 252*, 800*, 1141*, 1282*. Those marked * are infrared-active. The lowest one's kinetic energy is 100% O, and the highest one's 54% N and 46% O. With the field that a long polar wave brings, the highest frequency in any direction is 1284 cm⁻¹."]}, "run_times": {"this_calculation": ["Our DFT code, BLYP DFPT Γ-point phonons, permittivity and Born charges with their ground state (4 atoms, 256 k-points, 512-point k-mesh for the field's response in a reduced basis): 51 s on 4 vCPUs (Intel Xeon)."]}}